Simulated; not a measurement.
{"formula": "Sc4RhPt2", "space_group": "R-3m", "property": "orbital make-up of the electronic states", "method": {"name": "r²SCAN, with Löwdin's projections of the states", "program": "our DFT code", "known_error": "In our tests on 61 crystals, our DFT code and VASP agreed within 0.05 eV on a centre and 1 point on a share nine times in ten, but another choice of orbitals often changes a share by 10 to 60% of itself, and typically moves a centre by 0.1 eV, or by 0.3 for an early metal's d and 0.7 for a metal's p."}, "notes": ["Our DFT code projects the states on free atoms' orbitals, made orthogonal by Löwdin's method, and our own script averages over energy, so counts and shares are approximate.", "A shell's centre is the mean energy of the middle 80% of its filled states, over all its element's atoms, and its marks are the means around their 10% and 90% points. Its count includes its share of the bonds, so a formally empty shell has one too.", "Energies are from the Fermi level, and states are counted down to −12 eV, or −17 for Sc 3d. A shell may have gaps between its marks, so its centre is a mean and needn't be a level. Weight in a distant band can pull a mark far out, and the centre too.", "Densities of states are of both spins, and are converged to about 5%, except beside narrow peaks and in dips. Those at the Fermi level are averaged over about 0.1 eV, so beside a steep edge they take in its tail.", "The d shell of Sc is wide enough to take in part of the neighbours' states, so its weight in the filled states and at the Fermi level can be too high.", "These states are calculated without spin–orbit coupling, which would split Pt 5d."], "caution": "Some of these results are doubtful; see the notes after them.", "structure": {"cell": {"a": 4.563, "c": 22.341}, "sites": [["Sc", "6c", 0, 0, 0.1261], ["Sc", "6c", 0, 0, 0.3766], ["Rh", "3a", 0, 0, 0], ["Pt", "6c", 0, 0, 0.2508]], "relaxed_in": "r²SCAN", "starting_structure": "a calculated one from the Alexandria database"}, "values": {"filled_shells": {"Sc 3d": {"electrons_per_atom": 1.8, "centre_eV": -2.47, "lower_mark_eV": -4.8, "upper_mark_eV": -0.4}, "Rh 4d": {"electrons_per_atom": 8.4, "centre_eV": -2.72, "lower_mark_eV": -4.6, "upper_mark_eV": -1.9}, "Pt 5d": {"electrons_per_atom": 8.9, "centre_eV": -4.15, "lower_mark_eV": -4.7, "upper_mark_eV": -3.1}}, "states_at_the_fermi_level_per_eV_per_atom": 0.37, "mean_states_per_eV_per_atom_in_ranges_from_the_fermi_level": {"−1.5 to 0 eV": 0.44, "−0.3 to 0 eV": 0.44, "0 to 0.3 eV": 0.35, "0 to 1.5 eV": 1.02}, "shares_at_the_fermi_level_percent": {"Sc 3d": 53, "Pt 5d": 4, "Rh 4d": 3, "the rest": 40}, "states_at_the_fermi_level_per_eV_per_atom_of_its_element": {"Sc 3d": 0.35, "Rh 4d": 0.084, "Pt 5d": 0.05}}, "ground_state": {"method": "r²SCAN", "program": "our DFT code", "energy_above_hull_meV_per_atom": 0, "magnetic_order": "none"}, "notes_on_the_results": {"notes": ["Within 1.5 eV of the Fermi level the density of states, per eV and atom and averaged over about 0.1 eV, is highest (1.75) at +1.20 eV. Within 1.5 eV of the Fermi level it is lowest (0.27) at −0.95 eV.", "The rest of the states lies in shells that aren't named, such as most elements' outer s, or in no orbital, as between the atoms. At the Fermi level it is so large that the named shells are a poor description. Most metals' empty p shells aren't projected on, so their neighbours' counts and shares take in part of that weight."]}, "run_times": {"this_property": ["Our DFT code, r²SCAN single point with density of states (7 atoms, 9×9×9 k-mesh, 17×17×17 k-mesh for the density of states): 23 s on 16 vCPUs (AMD EPYC)."]}}